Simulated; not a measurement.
{"formula": "CdSnAs2", "space_group": "I-42d", "property": "sound speeds, the Debye temperature, and rough estimates of the thermal conductivity", "method": {"name": "Christoffel's equation for sound, starting from the crystal as relaxed in LDA", "program": "dft", "run_in": "LDA", "by_quantity": ["Debye temperature, longitudinal speed of sound, transverse speed of sound: LDA, from the elastic constants"], "in_general": "The elastic constants, from strained cells in the ground state's own method, give the speeds and the Debye temperature. Cahill's model gives the conductivity of a glass, and Slack's formula a rough one for the crystal, with no scattering calculated and the anharmonicity guessed from Poisson's ratio. In our test on 51 measured crystals, with r²SCAN's elastic constants, Slack's was typically off by a factor of 2.6, either way. The ground state's own program gives the stresses. Our own scripts fit the elastic constants to them, and apply the published formulas."}, "structure": {"cell": {"a": 6.038, "c": 11.89}, "sites": [["Cd", "4a", 0, 0, 0], ["Sn", "4b", 0, 0, 0.5], ["As", "8d", 0.2497, 0.25, 0.125]], "relaxed_in": "LDA", "starting_structure": "a calculated one from the Materials Project"}, "values": {"longitudinal_sound_speed_of_a_polycrystal_in_km/s": 4.01, "shear_sound_speed_of_a_polycrystal_in_km/s": 2.11, "Debye_mean_of_the_sound_speeds_in_km/s": 2.33, "highest_sound_speed_in_any_direction_in_km/s": 4.27, "lowest_sound_speed_in_any_direction_in_km/s": 1.67, "acoustic_impedance_of_a_polycrystal_in_MRayl": 23.4, "Debye_temperature_from_the_elastic_constants_in_K": 231, "least_lattice_thermal_conductivity_at_300_K_by_Cahill's_model_in_W/(m_K)": 0.49, "lattice_thermal_conductivity_at_300_K_by_Slack's_formula_in_W/(m_K)": 2.7}, "notes_on_the_results": {"notes": ["Sound, from the elastic constants by the DFT code's LDA: in a polycrystal 4.01 km/s lengthwise and 2.11 in shear, from a bulk modulus of 59.4 GPa, a shear modulus of 25.9 GPa and a density of 5.84 g/cm³. Its acoustic impedance is 23.4 MRayl.", "The three waves' speeds in km/s are 3.74, 2.46 and 2.46 along a; 3.71, 2.46 and 2.46 along c. Over all directions they range from 1.67 to 4.27.", "Debye temperature: 231 K, from a mean speed of 2.33 km/s, which is over the single crystal's directions and weights the slowest waves most.", "Cahill's model gives 0.49 W/(m K) at 300 K for the conductivity that its lattice would have as a glass, which is roughly the least that it could have.", "Slack's formula gives 2.7 W/(m K) at 300 K, for 8 atoms in the primitive cell and a Grüneisen parameter of 1.83, which is only guessed from Poisson's ratio, 0.31. No scattering of phonons was calculated."]}, "run_times": {"this_calculation": ["LDA relaxation in a fixed cell for the elastic constants, 4 runs (8 atoms, 11×11×11 k-mesh, 5 steps): 45 to 82 s each on 16 vCPUs (AMD EPYC), summing to 4.3 min."]}}